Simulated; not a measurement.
{"formula": "PtIr2Te6", "space_group": "C2/m", "property": "relaxed structure and formation energy", "method": {"name": "r²SCAN+rVV10", "program": "our DFT code"}, "notes": ["A learned potential took the relaxation's first steps, and DFT finished it. No distortion of lower symmetry was looked for, except any that an order of spins or orbitals brings, so the crystal may be unstable against one.", "The values with spin–orbit coupling rest on a further run, with no atom moved. All the others leave it out. In our tests on six compounds, our DFT code and VASP differed by 0.01 eV per atom on average in the coupling's effect on the formation energy.", "The hull is built from a list of measured and predicted phases of these elements, in the same method. Most of those were relaxed by a learned potential and then loosely by DFT, which in a few left the potential's cell as it was.", "In our tests the cohesive energies of 22 transition metals missed by 0.4 eV per atom on average, and a compound carries its elements' errors in proportion.", "The states at the Fermi level are averaged over about 0.1 eV.", "A label such as Te1 counts that element's sites, in the structure's order.", "The formation energy is relative to fcc Pt, fcc Ir and trigonal Te.", "Our list of phases has no other structure of this formula, so none was compared."], "values": {"formation_energy_eV_per_atom": -0.315, "energy_above_hull_meV_per_atom": 66, "cohesive_energy_eV_per_atom": 4.35, "band_gap_eV": 0.0, "states_at_fermi_level_per_eV_per_atom": 0.32, "unenhanced_sommerfeld_coefficient_mJ_per_K2_per_mol_of_atoms": 0.76, "density_g_per_cm3": 10.1, "volume_Å3_per_atom": 24.58, "magnetic_order": "none", "formation_energy_with_spin_orbit_eV_per_atom": -0.293, "band_gap_with_spin_orbit_eV": 0.0, "states_at_fermi_level_with_spin_orbit_per_eV_per_atom": 0.33, "dimensions_of_bonding": 3, "is_polar": false, "nearest_neighbours_Å": {"Ir–Te": 2.61, "Pt–Te": 2.69}, "neighbours": {"Pt": "6 Te (2 at 2.69 and 4 at 2.72 Å) [PtTe₆ octahedron, angles 84 to 96°]", "Ir": "6 Te at 2.61 to 2.74 Å [IrTe₆ octahedron, angles 80 to 100°]", "Te1": "2 Ir at 2.64 Å and 1 Pt at 2.69 Å", "Te2": "3 Ir (2 at 2.68 and 1 at 2.74 Å)", "Te3": "1 Ir at 2.61 Å, 2 Pt at 2.72 Å and 1 Te at 2.95 Å"}, "lowest_mixture_of_other_formulas": [{"formula": "PtIrTe4", "space_group": "P2/m", "share_of_atoms": 0.667, "formation_energy_eV_per_atom": -0.4, "structure_is_from": "Alexandria"}, {"formula": "IrTe2", "space_group": "C2/m", "share_of_atoms": 0.333, "formation_energy_eV_per_atom": -0.341, "structure_is_from": "the Materials Project"}], "energy_above_that_mixture_meV_per_atom": 66}, "structure": {"cell": {"a": 20.03, "b": 4.039, "c": 5.471, "beta": 91.25}, "sites": [["Pt", "2a", 0, 0, 0], ["Ir", "4i", 0.34, 0, 0.5035], ["Te", "4i", 0.1223, 0, 0.2143], ["Te", "4i", 0.2204, 0, 0.7363], ["Te", "4i", 0.4544, 0, 0.2841]], "relaxed_in": "r²SCAN+rVV10", "before_relaxation": {"source": "a calculated one from the Open Quantum Materials Database", "space_group": "C2/m", "cell": {"a": 20.181, "b": 4.09, "c": 5.509, "beta": 90.92}, "sites": [["Pt", "2a", 0, 0, 0], ["Ir", "4i", 0.34, 0, 0.5049], ["Te", "4i", 0.1227, 0, 0.2151], ["Te", "4i", 0.2196, 0, 0.7341], ["Te", "4i", 0.4545, 0, 0.2835]]}}, "notes_on_the_results": {"notes": ["Through its 6 Te, Pt shares edges with 2 Pt, and corners with 8 Ir. Through its 6 Te, Ir shares edges with 4 Ir, and corners with 4 Pt.", "No lower state came from starting with parallel or opposed spins."], "on_the_method": {"known_error": "On compounds with a large volume per atom in our tests, it missed measured formation enthalpies by 0.06 eV per atom and volumes by 1.7% on average. Its competing phases and elements may have used any of our builds. Put on one zero, their energies agreed within 0.13 meV per atom in nine of ten, but about one magnetic run in fifty ended in another state."}}, "run_times": {"relaxation_and_ground_state": ["The learned potential PET-MAD, first guess at the structure, which DFT may not use (9 atoms): 18 s on 4 vCPUs (Intel Xeon).", "Our DFT code, r²SCAN+rVV10 single point, 2 runs (9 atoms): 12 s (48 k-points, spin-polarised) and 13 s (160 k-points, light settings) on 4 vCPUs (AMD EPYC).", "Our DFT code, r²SCAN+rVV10 single point, 9 runs: from 6 s (9 atoms, 200 k-points, light settings) to 28 s (18 atoms, 100 k-points, spin-polarised, light settings) on 16 vCPUs (AMD EPYC), summing to 2.4 min.", "Our DFT code, r²SCAN+rVV10 relaxation (9 atoms, 200 k-points, 7 steps): 19 s on 16 vCPUs (AMD EPYC).", "Our DFT code, r²SCAN+rVV10 single point with band energies (9 atoms, 200 k-points, bands at 264 k-points): 17 s on 16 vCPUs (AMD EPYC).", "Our DFT code, r²SCAN+rVV10 single point with density of states (9 atoms, 100 k-points, 800-point k-mesh for the density of states): 16 s on 16 vCPUs (AMD EPYC).", "Our DFT code, r²SCAN+rVV10+SOC single point with density of states (9 atoms, 100 k-points, 800-point k-mesh for the density of states): 45 s on 16 vCPUs (AMD EPYC).", "Together these used 67 vCPU-minutes."]}}